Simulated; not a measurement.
{"formula": "Nb2RuPd", "space_group": "P4/mmm", "property": "plasma frequency and Fermi velocity", "method": {"name": "r²SCAN", "program": "The DFT code and BoltzTraP2 26.3.1", "known_error": "In our tests on 28 metals, its plasma frequencies missed the measured ones by 13% in the median and were mostly too high, most of all in the magnets Fe and FeSn, at 1.7 and 2.6 times the measured."}, "notes": ["BoltzTraP2 interpolated the bands from 720 irreducible k-points. The sums over the Fermi surface are at 300 K, without spin–orbit coupling. The plasma frequency is Drude's, unscreened. All electrons are taken to have one mean free path λ, which isn't calculated. Correlations that make electrons heavier are left out."], "structure": {"cell": {"a": 4.057, "c": 3.855}, "sites": [["Nb", "2e", 0, 0.5, 0.5], ["Ru", "1a", 0, 0, 0], ["Pd", "1c", 0.5, 0.5, 0]], "relaxed_in": "r²SCAN", "starting_structure": "a calculated one from the Alexandria database"}, "values": {"plasma_frequency_eV": 6.99, "rms_fermi_velocity_1e5_m_per_s": 6.08, "resistivity_times_mean_free_path_1e-16_ohm_m2": 6.33, "lowest_plasma_frequency_eV": 6.82, "highest_plasma_frequency_eV": 7.32, "resistivity_times_mean_free_path_along_best_axis_1e-16_ohm_m2": 5.9, "resistivity_times_mean_free_path_along_worst_axis_1e-16_ohm_m2": 6.57}, "ground_state": {"method": "r²SCAN", "program": "dft", "energy_above_hull_meV_per_atom": 111, "magnetic_order": "none"}, "notes_on_the_results": {"notes": ["The plasma frequency is 6.82 eV in the ab plane and 7.32 along c, with a root mean square of 6.99. On their own k-mesh, these sums have 0.80 states per eV and atom at the Fermi level.", "The resistivity times λ is 6.57 × 10⁻¹⁶ Ω m² in the ab plane and 5.90 along c, with a harmonic mean of 6.33."]}, "run_times": {"this_property": ["r²SCAN single point with band energies, 5 runs (4 atoms, 686 k-points): from 12 s (bands at 120 k-points) to 36 s (bands at 320 k-points) on 4 vCPUs (Intel Xeon), summing to 1.9 min.", "BoltzTraP2, band interpolation and Boltzmann transport, 3 runs (4 atoms, 6 bands): from 9 s (120 irreducible k-points) to 10 s (720 irreducible k-points) on 4 vCPUs (AMD EPYC), summing to 28 s.", "Together these used 9.3 vCPU-minutes."]}}